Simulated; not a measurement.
{"formula": "LaSb3Te6", "space_group": "P2_1/m", "property": "point defect", "of": {"defect": "Te vacancy", "site": ["Te", "2e", 0.1286, 0.25, 0.476]}, "method": {"name": "HSE06 supercell at one k-point, with the atoms held where r²SCAN+rVV10 left them after a search in PBEsol, and corrected for its size", "program": "VASP 6.6.1, with our DFT code for the band gap and the permittivities, and pydefect 0.10.1 for the correction", "known_error": "Seven anion vacancies' levels were 0.5 eV from measured ones on average."}, "notes": ["The remaining notes are on the crystal's structure and ground state.", "Without spin–orbit coupling, a narrow gap in r²SCAN+rVV10 of a compound of Sb, Te, Hg or Tl can be too wide as well as too narrow.", "With spin–orbit coupling a gap in r²SCAN+rVV10 is usually too narrow, so it needn't be nearer the real one than the gap without."], "caution": "Some of these results are doubtful; see the notes after them.", "structure": {"cell": {"a": 13.04, "b": 4.298, "c": 13.028, "beta": 109.71}, "sites": [["La", "2e", 0.1941, 0.25, 0.0425], ["Sb", "2e", 0.3466, 0.25, 0.4537], ["Sb", "2e", 0.6073, 0.25, 0.1432], ["Sb", "2e", 0.9508, 0.25, 0.6917], ["Te", "2e", 0.1286, 0.25, 0.476], ["Te", "2e", 0.2346, 0.25, 0.798], ["Te", "2e", 0.5659, 0.25, 0.3867], ["Te", "2e", 0.6013, 0.25, 0.9208], ["Te", "2e", 0.756, 0.25, 0.7456], ["Te", "2e", 0.9743, 0.25, 0.1141]], "relaxed_in": "r²SCAN+rVV10", "starting_structure": "a guess, made by putting other elements into a known structure and scaling its cell"}, "values": {"host_band_gap_eV": 0.83, "stable_charges": [2, 0], "further_charges_may_be_stable": true, "transition_levels": [{"charges": "+2/0", "above_valence_band_eV": 0.43, "below_conduction_band_eV": 0.4}]}, "ground_state": {"method": "r²SCAN+rVV10", "program": "our DFT code", "energy_above_hull_meV_per_atom": 33, "magnetic_order": "none"}, "notes_on_the_results": {"notes": ["Charges from +2 to 0 were calculated, in a supercell of 60 atoms whose images lie 12.9 Å apart. There, at one mean-value k-point, away from Γ, VASP relaxed nine defect structures with PBEsol, and then, with r²SCAN+rVV10, the best at each charge that the defect held. A relaxation stops, often at its first step in the second functional, once it is predicted to gain under 4 meV more in the first or 8 meV in the second, and that gain is counted. One that runs out of steps may have up to 50 meV left. The size correction (after Kumagai and Oba) uses a static permittivity of 23 to 55 by axis. Of three sites it is on the one that is lowest at a charge of +2, by 0.76 and 0.93 eV in PBEsol. Its other charges were started only there, and on another site its levels may differ. Of the six sites that Te has, only three were calculated.", "VASP then ran HSE06 on three of the defect's structures and on the perfect cell, with the atoms held. Those are the states that were stable in r²SCAN or might become so, and the hybrid hasn't tested any other charge. The valence-band top is the perfect cell's highest level, moved by r²SCAN's step from its k-point to the true top, and the gap of 0.8 eV is HSE06's by our DFT code. These values leave out spin–orbit coupling, which narrows the ground state's gap by 0.18 eV.", "As the Fermi level rises through the gap, the defect's charge seems to go from +2 to 0. (+2/0) lies 0.43 eV above the valence-band top and 0.40 eV below the conduction-band bottom. It takes more than one electron at once (negative U), and there the charge +1 lies 0.24 eV higher. No negative state was found to be stable in the gap.", "Counting from the valence-band top, the study from r²SCAN+rVV10's energies, in the same gap, has (+2/0) at 0.28 eV.", "At a charge of +2, its 3 nearest Sb (at first 2.95 to 2.99 Å away) move about 0.3 Å outwards. At a charge of 0, its 3 nearest Sb (at first 2.95 to 2.99 Å away) move by up to 0.4 Å outwards and 0.8 Å inwards.", "No run was made at a negative charge, since the search stops where PBEsol shows no level of the defect's own for more electrons, so such a state isn't ruled out. Not every starting structure settled in the search for a distortion that traps an electron at a charge of +2, so a lower state at a charge of +1 may have been missed.", "The study in r²SCAN has these doubts, which the hybrid hasn't tested. With the Fermi level at the conduction-band bottom, Sb on Te's site and a distant vacancy of Sb together cost 2.2 eV less, so there this vacancy may turn into such a pair. A separate search, for the crystal's doping limits, found this defect lower, with a formation energy at the valence-band top of 2.04 eV at a charge of −2, though perhaps on another site. So a stable charge or a level may be missing or wrong here.", "The remaining notes are on the crystal's structure and ground state.", "The ground state's band edges weren't searched for again with spin–orbit coupling, so its gap with that may be too wide."]}, "run_times": {"this_property": ["Our DFT code, r²SCAN single point (20 atoms, 18 k-points): 24 s on 4 vCPUs (AMD EPYC).", "Our DFT code, r²SCAN single point (20 atoms, 56 k-points): 14 s on 16 vCPUs (AMD EPYC).", "Our DFT code, r²SCAN single point with band energies, 5 runs (20 atoms): from 13 s (36 k-points, bands at 4 k-points) to 44 s (40 k-points, bands at 86 k-points) on 16 vCPUs, summing to 2.1 min.", "Our DFT code, HSE06 single point with band energies (20 atoms, 18 k-points, bands at 3 k-points): 3.8 min on 32 vCPUs (Intel Xeon).", "Our DFT code, r²SCAN DFPT Γ-point phonons, permittivity and Born charges with their ground state (20 atoms, 56 k-points, 312-point k-mesh for the density and further k-points of its own for the field's response): 5.5 min on 32 vCPUs (AMD EPYC).", "pydefect, finite-size charge corrections, 10 runs: 2 to 3 s each on 4 vCPUs (AMD EPYC), summing to 29 s.", "Its runs, timed or not, include those on the perfect crystal, and the semilocal search for the defect's structures."]}}